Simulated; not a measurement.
{"property": "core-level binding energies and their shifts (XPS)", "surface": "α-quartz SiO₂(0001) with 9.7 geminal silanols per nm²", "species": "The face's own top atoms, with nothing added.", "structure_from": "r²SCAN+rVV10 in our DFT code relaxed it.", "series": ["Core levels of hydroxylated SiO₂, changing its form and face", "Core levels of α-quartz SiO₂(0001), changing how the surface is ended"], "slab": "The slab was cut from the bulk crystal, with five planes of Si. Its lowest layers are held at the bulk's places, and their cut bonds are capped with OH. Its top was annealed with the learned potential PET-MAD-S 1.6, and r²SCAN+rVV10 then chose among several forms. Here its cell has 35 Si, 84 O and 28 H in all, on 1.44 nm².", "definition": "A binding energy is the energy that takes one electron out of that atom's core shell, with the other electrons relaxed and the nuclei held, as in the main line of an X-ray photoelectron spectrum (XPS). It counts from the clean face's vacuum level, with the substrate's own lines held where they are on the clean face, as spectra are aligned in practice. A measured spectrum counts from the sample's Fermi level, and so lies several eV lower, so it's the distances between the lines here, the substrate's included, that compare with one. A shift is this line less the other, so that a positive one is a higher binding energy. Its initial-state part is the change in the depth of the shell's Kohn–Sham level without a hole, and its final-state part is the rest, which is negative where the hole is better screened. Satellites, multiplets and vibrations are left out.", "method": "Plane-wave PAW DFT in VASP 6.6.1, in r²SCAN, HSE06 and PBEsol, all on that one structure, with a cutoff of 450 eV, real-space projectors, Gaussian smearing of 0.05 eV, the Γ point, and the Coulomb kernel cut off across the vacuum. The PAW files are Si_GW, O and H. Each energy is the difference of two self-consistent total energies, with and without the hole (ΔSCF). The hole is spherical and has no spin, and the rest of the core is frozen. The runs have no spin. The electron leaves the slab. Our own classical correction turns the thin slab, with a hole in every cell, into a thick solid with one hole. It treats the hole as a charge in a layered dielectric (after Komsa and Pasquarello, Phys. Rev. Lett. 110, 095505, 2013), whose permittivity is the slab's own answer to a field in r²SCAN. With a hole the bands' fillings are held, with few or no empty bands, so VASP's warnings of too few bands and of their order are expected. The energy is minimised until a step gains under 3 meV, or for at most 16 steps (twice, if those still gain over 30), in PBEsol from the ground state's orbitals, and then in each other functional from the last one's. That aims at the state which grows out of the ground state, though where the hole pulls an empty level down, electrons can drift into it. Charges are Bader's, from critic2, and count the hole's own. They're only a rough guide to a shift, since a hole makes its atom's basin swell, and the border between two atoms of one element moves easily. A bond here is a distance within about 0.4 Å of the sum of two covalent radii.", "scale": "The calculation gives only differences, so each functional is made to match one measured line of each element, which no shift depends on: O 1s at 539.9 eV in H2O gas (as given by Ozaki et al., 2016); Si 2p3/2 at 107.1 eV in SiH4 gas (our estimate from the 107.3 eV that Ozaki et al., 2016 give for Si 2p, which we take for the doublet's centre).", "known_errors": "Our lab check was on OH, water and small molecules on oxides, half of them on TiO₂. r²SCAN missed 14 measured shifts between two lines of one element in one sample by 0.30 eV on average, or 11% of their mean size (HSE06 by 0.31 eV and PBEsol by 0.29 eV), and by 1.1 at most, and had the right sign in 14 of the 14 of 0.2 eV or more. It missed 4 distances between lines of unlike elements by 0.34 eV on average, or 0.16% (HSE06 by 0.26 eV and PBEsol by 0.53 eV), and by 0.5 at most. That met our own marks. It had no case like this one, with such a species on this sort of substrate, so these values' errors may be larger. On the molecules by which we chose the PAW files, r²SCAN's shifts differed on average from those of all-electron PySCF, whose whole core relaxes, by 0.03 eV for O (2%; 8 molecules; 0.05 eV in the final-state part alone) and 0.18 eV for Si (7%; 6 molecules; 0.11 eV in the final-state part alone). In tests on a few insulators and semiconductors, a line moved by 0.03 eV on average and 0.16 at most with the holes twice as far apart, at the same coverage (21 holes, in PBEsol); by 0.03 eV on average and 0.10 at most with a thicker slab (9 holes, in PBEsol); by 0.01 eV on average and 0.08 at most with a finer k-mesh (15 holes, in PBEsol); by 0.03 eV on average and 0.13 at most with a cutoff of 600 eV and exact projectors (9 holes, in r²SCAN). Between our thin slabs of one compound, the distance of the substrate's own lines from each other varies by up to about 0.4 eV (0.7 in SrTiO₃). A line also depends on its structure: bonds 0.02 Å shorter moved one molecule's Hf 4f by 0.22 eV.", "substrate": {"about": "Its own lines are of a hole on one atom near the clean slab's middle, which is only 5 Å under its outermost atoms, moved by their initial-state shifts to the mean of that element's atoms there.", "binding_energy_eV": {"Si 2p3/2": {"r²SCAN": 108.69, "HSE06": 108.74, "PBEsol": 108.44}, "O 1s": {"r²SCAN": 538.0, "HSE06": 537.98, "PBEsol": 537.98}}, "electronic_permittivity_in_the_slab's_middle_in_r²SCAN": 2.4}, "lines": [{"line": "O 1s", "atom": "O1", "which_is": "O bonded to H and Si", "atoms_like_it_with_itself": 14, "bond_lengths_ang": {"H": [0.98], "Si": [1.62]}, "hydrogen_bonds": ["accepted from O, 2.03 Å from the H", "donated to O, 1.80 Å from the H"], "height_over_the_clean_face's_outermost_heavy_atom_ang": -0.3, "binding_energy_eV": {"r²SCAN": 538.32, "HSE06": 538.3, "PBEsol": 538.28}, "shifts": [{"from": "the substrate's own line", "eV": {"r²SCAN": 0.31, "HSE06": 0.31, "PBEsol": 0.3}, "initial-state_part_in_r²SCAN_eV": -0.09, "final-state_part_in_r²SCAN_eV": 0.4}], "in_r²SCAN": {"bader_charge_without_and_with_the_hole_e": [-1.51, -0.88], "range_of_the_like_atoms'_initial-state_shifts_from_this_one_eV": [0.0, 0.16], "correction_for_the_hole's_images_already_included_eV": 2.31}}, {"line": "Si 2p3/2", "atom": "Si2", "which_is": "Si bonded to 4 O", "atoms_like_it_with_itself": 7, "bond_lengths_ang": {"O": [1.62, 1.62, 1.62, 1.64]}, "height_over_the_clean_face's_outermost_heavy_atom_ang": -1.0, "binding_energy_eV": {"r²SCAN": 108.69, "HSE06": 108.74, "PBEsol": 108.46}, "shifts": [{"from": "the substrate's own line", "eV": {"r²SCAN": 0.0, "HSE06": 0.01, "PBEsol": 0.03}, "initial-state_part_in_r²SCAN_eV": -0.21, "final-state_part_in_r²SCAN_eV": 0.21}], "in_r²SCAN": {"bader_charge_without_and_with_the_hole_e": [3.22, 3.48], "correction_for_the_hole's_images_already_included_eV": 2.26}}, {"line": "O 1s", "atom": "O3", "which_is": "O bonded to 2 Si", "atoms_like_it_with_itself": 7, "bond_lengths_ang": {"Si": [1.62, 1.62]}, "height_over_the_clean_face's_outermost_heavy_atom_ang": -1.5, "binding_energy_eV": {"r²SCAN": 538.17, "HSE06": 538.14, "PBEsol": 538.15}, "shifts": [{"from": "the substrate's own line", "eV": {"r²SCAN": 0.16, "HSE06": 0.16, "PBEsol": 0.17}, "initial-state_part_in_r²SCAN_eV": -0.01, "final-state_part_in_r²SCAN_eV": 0.17}], "in_r²SCAN": {"bader_charge_without_and_with_the_hole_e": [-1.62, -0.89], "correction_for_the_hole's_images_already_included_eV": 2.22}}, {"line": "O 1s", "atom": "O4", "which_is": "O bonded to 2 Si", "atoms_like_it_with_itself": 7, "bond_lengths_ang": {"Si": [1.61, 1.62]}, "height_over_the_clean_face's_outermost_heavy_atom_ang": -2.3, "binding_energy_eV": {"r²SCAN": 538.12, "HSE06": 538.1, "PBEsol": 538.09}, "shifts": [{"from": "the substrate's own line", "eV": {"r²SCAN": 0.11, "HSE06": 0.12, "PBEsol": 0.11}, "initial-state_part_in_r²SCAN_eV": 0.04, "final-state_part_in_r²SCAN_eV": 0.07}], "in_r²SCAN": {"bader_charge_without_and_with_the_hole_e": [-1.63, -0.91], "correction_for_the_hole's_images_already_included_eV": 2.19}}, {"line": "Si 2p3/2", "atom": "Si5", "which_is": "Si bonded to 4 O", "atoms_like_it_with_itself": 7, "bond_lengths_ang": {"O": [1.61, 1.61, 1.62, 1.62]}, "height_over_the_clean_face's_outermost_heavy_atom_ang": -2.8, "binding_energy_eV": {"r²SCAN": 108.73, "HSE06": 108.78, "PBEsol": 108.48}, "shifts": [{"from": "the substrate's own line", "eV": {"r²SCAN": 0.04, "HSE06": 0.04, "PBEsol": 0.05}, "initial-state_part_in_r²SCAN_eV": -0.03, "final-state_part_in_r²SCAN_eV": 0.07}], "in_r²SCAN": {"bader_charge_without_and_with_the_hole_e": [3.24, 3.53], "correction_for_the_hole's_images_already_included_eV": 2.16}}], "agreement_of_the_functionals": {"shifts_whose_sign_they_agree_on": 3, "shifts_whose_sign_they_disagree_on": 0, "other_shifts_within_0.1_eV_of_zero_in_one_or_more": 2, "their_mean_span": "0.01 eV, or 10% of the shifts' mean size"}, "structure": {"about": "In Å, with z along the outward normal. The atoms with lines are numbered, and the slab's nearest atoms follow.", "cell_ang": [[12.878, 0.0, 0.0], [-6.439, 11.153, 0.0], [0.0, 0.0, 20.0]], "atoms": ["O1 0.00 0.00 0.00", "Si2 3.85 -0.34 -0.71", "O3 5.10 0.56 -1.20", "O4 2.03 4.08 -2.01", "Si5 1.88 -1.80 -2.51", "H -0.41 -0.87 0.19", "O 0.58 -1.12 -3.18", "Si 0.96 2.98 -2.51", "O 2.95 -0.70 -2.01", "O 2.59 -2.74 -3.62", "Si 5.56 1.39 -2.51", "O 1.43 -2.63 -1.20", "Si -0.74 1.25 -0.71", "Si 2.94 4.43 -0.71", "O 4.60 -1.59 0.00", "O 2.93 0.55 0.29", "H 1.98 0.36 0.29", "H 4.19 -2.46 0.19", "O 0.50 2.16 -1.19", "O 6.63 2.48 -2.01", "O 1.67 2.03 -3.61", "O 2.01 5.34 0.29", "O 4.26 2.07 -3.18", "O 4.19 5.34 -1.20", "O -0.34 3.66 -3.19", "O 6.27 0.44 -3.61", "H 1.06 5.14 0.29", "O -1.67 2.15 0.29", "O -1.65 0.89 -2.01"]}, "run_times": ["the ground state of a slab in VASP, in PBEsol and then r²SCAN and then HSE06, with its answer to a field (147 atoms): 2,276 s on 16 vCPUs (AMD EPYC).", "a core hole of a slab in VASP, in PBEsol and then r²SCAN and then HSE06, 7 runs (147 atoms): 997 to 1,649 s each on 16 vCPUs (AMD EPYC)."]}